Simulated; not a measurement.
{"formula": "YSbS", "space_group": "I4/mmm", "property": "band gap", "method": {"name": "HSE06, without phonons or spin–orbit coupling, but for the values that name the coupling", "program": "dft", "known_error": "In our tests HSE06 closed several narrow gaps, of up to 0.3 eV, and an optical one of 0.75 eV. A zero can also be false where the real crystal has a lower symmetry."}, "notes": ["The calculation keeps the crystal's symmetry, so it could miss a gap that needs orbitals or charges to order, or atoms to pair."], "caution": "The crystal's structure or ground state is in some doubt; see the notes after the results.", "structure": {"cell": {"a": 4.066, "c": 17.399}, "sites": [["Y", "4e", 0, 0, 0.1548], ["Sb", "4c", 0, 0.5, 0], ["S", "4e", 0, 0, 0.3124]], "relaxed_in": "r²SCAN", "starting_structure": "a calculated one from the Alexandria database"}, "values": {"band_gap_eV": 0.0, "band_gap_with_spin_orbit_eV": 0.0}, "ground_state": {"method": "r²SCAN", "program": "dft", "energy_above_hull_meV_per_atom": 60, "band_gap_eV": 0.0, "band_gap_with_spin_orbit_eV": 0.0, "magnetic_order": "none"}, "notes_on_the_results": {"notes": ["The valence and conduction bands overlap, by at least 0.31 eV.", "When HSE06 is made self-consistent with spin–orbit coupling, any gap is still under 0.05 eV.", "The remaining notes are on the crystal's structure and ground state.", "Another structure of this formula, one built by analogy with a form of YPS, in space group P4/nmm, lies 13 meV per atom below the crystal."]}, "run_times": {"this_property": ["HSE06 single point with band energies (6 atoms, 147 k-points, bands at 13 k-points): 16 s on 16 vCPUs (AMD EPYC).", "HSE06+SOC single point with band energies (6 atoms, 147 k-points, bands at 4 k-points): 2.0 min on 16 vCPUs (AMD EPYC).", "Together these used 36 vCPU-minutes."]}}